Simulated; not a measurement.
{"formula": "Ti2CrAl", "space_group": "P4/mmm", "property": "magnetic ground state among collinear orders", "method": {"name": "r²SCAN", "program": "dft", "known_error": "On metals of V to Ni other than oxides and halides in our tests, it told rightly whether a magnet has a net moment or is an antiferromagnet in 82 of 96, made strong magnets' net moments 14% too large on average, and gave moments to 13 of 22 that have no magnetic order. Its competing phases and elements may have used any of our builds. Put on one zero, their energies agreed within 0.13 meV per atom in nine of ten, but about one magnetic run in fifty ended in another state."}, "notes": ["The moments are spins alone, and a site's is that within a sphere whose radius is about 0.4 of its atom's shortest bond.", "r²SCAN puts the magnetic metals Cr, Fe and Co too low in energy beside many of their compounds, so one that has been made can seem unstable, most of all where that element is among its competing phases.", "Plain r²SCAN's moments in the antiferromagnetic metals that we tested were about right where the measured ones are large, but 1 to 2 μB too high where those are about 2 μB or less. Plain r²SCAN also gives moments, small or large, to many metals that have no magnetic order."], "caution": "Some of these results are doubtful; see the notes after them.", "structure": {"cell": {"a": 3.14, "c": 6.129}, "sites": [["Ti", "2g", 0, 0, 0.2259], ["Cr", "1c", 0.5, 0.5, 0], ["Al", "1d", 0.5, 0.5, 0.5]], "relaxed_in": "r²SCAN", "starting_structure": "a calculated one from the Alexandria database"}, "values": {"magnetic_order": "antiferromagnetic", "kind_of_order_is_decided_in_this_method": true, "net_moment_μB_per_formula_unit": 0.0, "site_moments_μB": {"Ti": [0.4, -0.4], "Cr": [1.1, -1.1]}, "list_of_orders": [{"order": "the ground state's order (spins opposed in all of the Cr–Ti pairs at 2.61 Å, none of the Cr–Cr pairs at 3.13 Å and all of the Ti–Ti pairs at 3.37 Å)", "energy_meV_per_magnetic_atom": -26}, {"order": "parallel spins (0.3 μB on Ti)", "energy_meV_per_magnetic_atom": 0}, {"order": "spins opposed in half of the Cr–Cr pairs at 3.13 Å (0.1 μB on Ti and 0.5 μB on Cr)", "energy_meV_per_magnetic_atom": 28}]}, "ground_state": {"method": "r²SCAN", "program": "dft", "energy_above_hull_meV_per_atom": 54}, "notes_on_the_results": {"notes": ["By their coarse meshes of k-points, the list's energies can be several meV off.", "Another structure of this formula, one from the Materials Project in space group F-43m, lies 38 meV per atom below the crystal.", "Spins are parallel out to 4.44 Å, and opposed in all of the Cr–Cr pairs at 6.13 Å and in none at 6.28 Å. The spins form alternating (001) layers, 6.1 Å apart.", "This is the lowest state found from 12 collinear starts. The list's distances and energies, per Cr, are from rougher runs with fewer k-points, on the structure relaxed from parallel spins. With the two compared states relaxed and with the full k-points, this state lies 26 meV per Cr below parallel spins. The list leaves out the state without moments, which lies at +31."]}}